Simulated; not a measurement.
{"formula": "ZrMo2O8", "space_group": "C2/m", "property": "lattice thermal conductivity", "of": {"temperature_K": 600}, "method": {"name": "the phonons' Boltzmann equation with three-phonon, four-phonon and isotope scattering, and wave-like tunnelling between branches, on forces from r²SCAN+rVV10", "program": "The DFT code, phono3py 4.13 and FourPhonon 1.3, with our own scripts for the force constants", "known_error": "In our tests near 300 K, some in PBEsol, crystals that were too anharmonic for this method or had imaginary modes came out at 0.3 to 4 times the measured value."}, "notes": ["The crystal is taken as perfectly ordered, and any mixing of its elements on one kind of site, as in a solid solution, would usually lower the conductivity, and greatly if their masses differ widely.", "Wavevectors q are in the reciprocal axes of the conventional cell.", "The remaining notes are on the crystal's structure and ground state.", "In a wide-gap oxide of Ti, V, Nb, Ta, Mo or W, the gap in r²SCAN+rVV10 is typically 0 to 15% below the measured edge of absorption, by our tests."], "caution": "Some of these results are doubtful; see the notes after them.", "values": {"conductivity_W_per_m_K": null}, "structure": {"cell": {"a": 9.713, "b": 6.024, "c": 5.383, "beta": 94.35}, "sites": [["Zr", "2a", 0, 0, 0], ["Mo", "4i", 0.3452, 0, 0.3172], ["O", "4i", 0.1612, 0, 0.284], ["O", "4i", 0.3882, 0, 0.6325], ["O", "8j", 0.107, 0.2446, 0.8243]], "relaxed_in": "r²SCAN+rVV10", "starting_structure": "a calculated one from the Materials Project"}, "ground_state": {"method": "r²SCAN+rVV10", "program": "dft", "energy_above_hull_meV_per_atom": 26, "magnetic_order": "none"}, "notes_on_the_results": {"notes": ["The conductivity isn't settled, since at 600 K the calculated widths of its phonons are on average 11.7% of their frequencies, and we trust this perturbation theory only up to 8%. Without four-phonon scattering, whose calculated rates are unsure once they are so high, the mean width would be 6.9%. The fitted force constants give no imaginary phonon.", "The solution itself came to 1.35 W/(m K), as a mean over directions. That and the figures below may be far off, and count as no values. In our tests, crystals that were too anharmonic mostly came out at 0.4 to 0.9 times their measured conductivities, but CuI at 4 times. The force constants were fitted to the forces in 128 randomly displaced supercells, with Born charges found by perturbation theory with r²SCAN.", "By direction, the solution came to 1.34 W/(m K) along a, 1.69 along b and 1.02 along c.", "The heat capacity is 2.63 MJ/(m³ K). In displacements as large as classical thermal motion's, the cubic forces are 20% of the harmonic ones. The strongest bonds set that figure, which says little of a loosely held atom. Over all the modes, most of which carry little heat, the phonons' widths are on average 11.7% of their frequencies, and would be 6.9% without four-phonon scattering. Four-phonon collisions make 37% of the scattering of those that carry the heat.", "Half of the heat is carried by phonons below 63 cm⁻¹, and nine tenths below 362, in a spectrum that reaches 1001 and whose widest gap runs from 441 to 725. Half is carried by free paths of over 2.0 nm, in modes that hold 1.9% of the heat capacity. Half is carried by phonons that are faster than 2.4 km/s, and half by those that live longer than 0.91 ps. These medians follow whichever modes still carry the heat, so more scattering can raise them.", "By frequency, in steps of 100 cm⁻¹ from zero, the shares of the heat are 63, 13, 10, 5, 1, 0, 0 and 4%, with 4% above 800. By branch, counted from the lowest at each wavevector, the first 6 carry 16, 24, 21, 3, 2 and 1%, and the other 27 together 32%.", "These are the 8 modes with the largest shares of the heat on this mesh of 810 wavevectors, each with its number of equivalent wavevectors, its frequency, speed and lifetime, and their joint share: branch 3 at q = (0, 1/9, 0), ×2, 36 cm⁻¹, 5.5 km/s, 6.4 ps, 3.0%; branch 3 at q = (1/5, 1/9, 0), ×4, 47 cm⁻¹, 5.1 km/s, 3.3 ps, 2.6%; branch 2 at q = (0, 1/9, 0), ×2, 22 cm⁻¹, 3.6 km/s, 13 ps, 2.6%; branch 3 at q = (0, 1/9, 1/9), ×4, 43 cm⁻¹, 5.1 km/s, 2.9 ps, 2.2%; branch 2 at q = (1/5, 0, 0), ×2, 20 cm⁻¹, 3.2 km/s, 11 ps, 2.1%; branch 1 at q = (0, 1/9, 0), ×2, 12 cm⁻¹, 1.9 km/s, 24 ps, 1.4%; branch 3 at q = (1/5, 0, −1/9), ×2, 36 cm⁻¹, 3.8 km/s, 6.0 ps, 1.4%; branch 2 at q = (1/5, 1/9, −1/9), ×4, 27 cm⁻¹, 2.4 km/s, 8.9 ps, 1.4%. The modes nearest Γ also stand for the longer waves that the mesh misses, so their shares, and those of the lowest frequencies, depend on the mesh. The four-phonon rates are sampled at random, so the lifetime and share of a mode that is scattered mostly that way can be far off.", "It would be 39% higher without four-phonon scattering, the same with one isotope of each element, and 1% lower by relaxation times, which treat every collision as resisting the flow. Tunnelling between modes gives 50% of it, or 0.67 W/(m K), which is left out of the shares of the heat above. Tunnelling isn't calculated again for any figure in grains, with one isotope or without four-phonon scattering. Our own correction for the longest sound waves, which phono3py's mesh samples poorly, gives 5% of the conductivity. In grains of 100 nm, whose walls scatter every phonon, it is 1.30 W/(m K), or 96% as much.", "At 600 K its phonons are strongly damped. Heat then also shifts their frequencies, which is left out, and can change the value by a third or more.", "A separate calculation of its harmonic spectrum, by frozen waves, found no imaginary mode at its own wavevectors.", "The remaining notes are on the crystal's structure and ground state.", "The crystal's relaxation moved far from the starting structure.", "The crystal lies 26 meV per atom above another structure of this formula, a measured one (COD 1540280) in space group C2/c."]}, "run_times": {"this_property": ["Drawing of randomly displaced supercells: 2 s on 4 vCPUs (AMD EPYC).", "r²SCAN+rVV10 single point, 30 runs: from 8 s (33 atoms, 6 k-points) to 19 s (44 atoms, 6 k-points) on 4 vCPUs, summing to 6.3 min.", "r²SCAN+rVV10 single point, 102 runs: from 5 s (55 atoms, 4 k-points) to 13 s (44 atoms, 12 k-points) on 16 vCPUs (AMD EPYC), summing to 14 min.", "r²SCAN DFPT permittivity and Born charges with their ground state (11 atoms, 72 k-points, further k-points of its own for the field's response): 10 s on 16 vCPUs (AMD EPYC).", "phono3py and FourPhonon, phonon Boltzmann transport with three-phonon scattering and randomly sampled four-phonon processes, after a fit of force constants to given forces (11 atoms, 810 three-phonon q-points): 4.7 min on 16 vCPUs (Intel Xeon).", "Together these used 5.4 vCPU-hours."]}}